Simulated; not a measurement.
{"series": "A molecule parts over two of the surface's atoms (the etchant: HX; the proton's relay: none; the surface: bare bixbyite Y₂O₃(111); the earlier steps: 1 × HX on one O; the atoms to which its halves are drawn: Y and OH)", "what_changes": "the halogen X", "about": "These values are gathered from the members' own records, and the series may have further members that aren't given here. A pair of members is compared in the methods that have both. The methods disagree on it if two put it in opposite orders, each by more than any stated margin, and it's otherwise too close to tell if one is within that margin. Signs are counted likewise. A percentage is null where the mean size is within the margin. Agreement between methods doesn't show that they're right.", "quantities": [{"quantity": "the barrier from the lowest earlier minimum on the surface to the saddle, in eV", "methods_and_checks": ["Plane-wave PAW DFT on slabs in VASP 6.6.1, with no zero-point terms. A learned potential proposed the structures, r²SCAN+rVV10 converged them, and any other method is a single point on those. This sort of step hasn't been checked against measurements. Where 17 saddles from the same search were set against experiments, mostly for small molecules on silicon and metals, r²SCAN+rVV10's energy from the gas was off by 0.38 eV on average (70% of their mean size), and too low in 16. These checks, and any counts of repeated searches, are from calculations in our DFT code, another code. The quickest 26 of 28 steps that were searched afresh in both codes had the same sort of outcome, though in one a search found only a part of the path. Their r²SCAN+rVV10 barriers and other energies differed by a mean 0.018 eV (under 2%), and by at most 0.05 eV but for two reaction energies (0.13 and 0.28 eV), whose searches probably found different products. The other 2 weren't compared. RPBE has no dispersion term, so can put a state that dispersion binds, as it does a large adsorbed molecule, far too high. The methods' agreement is therefore also counted without it."], "members": [{"member": "F", "note": "Its own record lists a doubt. It counts from the gas bound at another site.", "r²SCAN+rVV10": 1.02, "HSE06-D3(BJ)": 1.07, "rev-vdW-DF2": 1.02, "RPBE": 1.03}, {"member": "Cl", "note": "Its own record lists a doubt. It counts from the gas bound at another site. It counts from an adsorbed form off the path, and 0.34 eV of it in r²SCAN+rVV10 is only the rise from there to the path's start.", "r²SCAN+rVV10": 0.81, "HSE06-D3(BJ)": 0.77, "rev-vdW-DF2": 0.82, "RPBE": 0.77}, {"member": "Br", "note": "Its own record lists a doubt. It counts from the gas bound at another site. It counts from an adsorbed form off the path, and 0.40 eV of it in r²SCAN+rVV10 is only the rise from there to the path's start.", "r²SCAN+rVV10": 0.87, "HSE06-D3(BJ)": 0.82, "rev-vdW-DF2": 0.88, "RPBE": 0.8}], "agreement": {"margin": 0.03, "all methods but RPBE": {"on_each_member's_sign": {"agree": 3, "disagree": 0}, "on_each_pair's_order": {"agree": 3, "disagree": 0}}, "all methods": {"on_each_member's_sign": {"agree": 3, "disagree": 0}, "on_each_pair's_order": {"agree": 2, "disagree": 0, "too_close_to_tell": 1}}, "HSE06-D3(BJ) against r²SCAN+rVV10": {"on_each_member's_sign": {"agree": 3, "disagree": 0}, "on_each_pair's_order": {"agree": 3, "disagree": 0}, "mean_difference": -0.0133, "mean_absolute_difference_as_percent_of_the_mean_size": 5.2, "mean_absolute_difference_in_changes_between_members_as_percent_of_their_mean_size": 47.6}, "rev-vdW-DF2 against r²SCAN+rVV10": {"on_each_member's_sign": {"agree": 3, "disagree": 0}, "on_each_pair's_order": {"agree": 3, "disagree": 0}, "mean_difference": 0.00667, "mean_absolute_difference_as_percent_of_the_mean_size": 0.7, "mean_absolute_difference_in_changes_between_members_as_percent_of_their_mean_size": 4.8}, "RPBE against r²SCAN+rVV10": {"on_each_member's_sign": {"agree": 3, "disagree": 0}, "on_each_pair's_order": {"agree": 2, "disagree": 0, "too_close_to_tell": 1}, "mean_difference": -0.0333, "mean_absolute_difference_as_percent_of_the_mean_size": 4.4, "mean_absolute_difference_in_changes_between_members_as_percent_of_their_mean_size": 38.1}}}, {"quantity": "the largest rise on the whole way from the reactants to the products, any desorption included, in eV", "methods_and_checks": ["Plane-wave PAW DFT on slabs in VASP 6.6.1, with no zero-point terms. A learned potential proposed the structures, r²SCAN+rVV10 converged them, and any other method is a single point on those. This sort of step hasn't been checked against measurements. Where 17 saddles from the same search were set against experiments, mostly for small molecules on silicon and metals, r²SCAN+rVV10's energy from the gas was off by 0.38 eV on average (70% of their mean size), and too low in 16. These checks, and any counts of repeated searches, are from calculations in our DFT code, another code. The quickest 26 of 28 steps that were searched afresh in both codes had the same sort of outcome, though in one a search found only a part of the path. Their r²SCAN+rVV10 barriers and other energies differed by a mean 0.018 eV (under 2%), and by at most 0.05 eV but for two reaction energies (0.13 and 0.28 eV), whose searches probably found different products. The other 2 weren't compared. RPBE has no dispersion term, so can put a state that dispersion binds, as it does a large adsorbed molecule, far too high. The methods' agreement is therefore also counted without it."], "members": [{"member": "F", "note": "Its own record lists a doubt. It counts from the gas bound at another site.", "r²SCAN+rVV10": 1.02, "HSE06-D3(BJ)": 1.07, "rev-vdW-DF2": 1.02, "RPBE": 1.03}, {"member": "Cl", "note": "Its own record lists a doubt. It counts from the gas bound at another site. It counts from an adsorbed form off the path, and 0.34 eV of it in r²SCAN+rVV10 is only the rise from there to the path's start.", "r²SCAN+rVV10": 0.81, "HSE06-D3(BJ)": 0.77, "rev-vdW-DF2": 0.82, "RPBE": 0.77}, {"member": "Br", "note": "Its own record lists a doubt. It counts from the gas bound at another site. It counts from an adsorbed form off the path, and 0.40 eV of it in r²SCAN+rVV10 is only the rise from there to the path's start.", "r²SCAN+rVV10": 0.87, "HSE06-D3(BJ)": 0.82, "rev-vdW-DF2": 0.88, "RPBE": 0.8}], "agreement": {"margin": 0.03, "all methods but RPBE": {"on_each_member's_sign": {"agree": 3, "disagree": 0}, "on_each_pair's_order": {"agree": 3, "disagree": 0}}, "all methods": {"on_each_member's_sign": {"agree": 3, "disagree": 0}, "on_each_pair's_order": {"agree": 2, "disagree": 0, "too_close_to_tell": 1}}, "HSE06-D3(BJ) against r²SCAN+rVV10": {"on_each_member's_sign": {"agree": 3, "disagree": 0}, "on_each_pair's_order": {"agree": 3, "disagree": 0}, "mean_difference": -0.0133, "mean_absolute_difference_as_percent_of_the_mean_size": 5.2, "mean_absolute_difference_in_changes_between_members_as_percent_of_their_mean_size": 47.6}, "rev-vdW-DF2 against r²SCAN+rVV10": {"on_each_member's_sign": {"agree": 3, "disagree": 0}, "on_each_pair's_order": {"agree": 3, "disagree": 0}, "mean_difference": 0.00667, "mean_absolute_difference_as_percent_of_the_mean_size": 0.7, "mean_absolute_difference_in_changes_between_members_as_percent_of_their_mean_size": 4.8}, "RPBE against r²SCAN+rVV10": {"on_each_member's_sign": {"agree": 3, "disagree": 0}, "on_each_pair's_order": {"agree": 2, "disagree": 0, "too_close_to_tell": 1}, "mean_difference": -0.0333, "mean_absolute_difference_as_percent_of_the_mean_size": 4.4, "mean_absolute_difference_in_changes_between_members_as_percent_of_their_mean_size": 38.1}}}, {"quantity": "the saddle's energy from the gas, in eV", "methods_and_checks": ["Plane-wave PAW DFT on slabs in VASP 6.6.1, with no zero-point terms. A learned potential proposed the structures, r²SCAN+rVV10 converged them, and any other method is a single point on those. This sort of step hasn't been checked against measurements. Where 17 saddles from the same search were set against experiments, mostly for small molecules on silicon and metals, r²SCAN+rVV10's energy from the gas was off by 0.38 eV on average (70% of their mean size), and too low in 16. These checks, and any counts of repeated searches, are from calculations in our DFT code, another code. The quickest 26 of 28 steps that were searched afresh in both codes had the same sort of outcome, though in one a search found only a part of the path. Their r²SCAN+rVV10 barriers and other energies differed by a mean 0.018 eV (under 2%), and by at most 0.05 eV but for two reaction energies (0.13 and 0.28 eV), whose searches probably found different products. The other 2 weren't compared. RPBE has no dispersion term, so can put a state that dispersion binds, as it does a large adsorbed molecule, far too high. The methods' agreement is therefore also counted without it."], "members": [{"member": "F", "note": "Its own record lists a doubt.", "r²SCAN+rVV10": -0.18, "HSE06-D3(BJ)": -0.13, "rev-vdW-DF2": -0.08, "RPBE": 0.26}, {"member": "Cl", "note": "Its own record lists a doubt.", "r²SCAN+rVV10": 0.12, "HSE06-D3(BJ)": 0.08, "rev-vdW-DF2": 0.19, "RPBE": 0.59}, {"member": "Br", "note": "Its own record lists a doubt.", "r²SCAN+rVV10": 0.13, "HSE06-D3(BJ)": 0.05, "rev-vdW-DF2": 0.2, "RPBE": 0.62}], "agreement": {"margin": 0.03, "all methods but RPBE": {"on_each_member's_sign": {"agree": 3, "disagree": 0}, "on_each_pair's_order": {"agree": 2, "disagree": 0, "too_close_to_tell": 1}}, "all methods": {"on_each_member's_sign": {"agree": 2, "disagree": 1}, "on_each_pair's_order": {"agree": 2, "disagree": 0, "too_close_to_tell": 1}}, "HSE06-D3(BJ) against r²SCAN+rVV10": {"on_each_member's_sign": {"agree": 3, "disagree": 0}, "on_each_pair's_order": {"agree": 2, "disagree": 0, "too_close_to_tell": 1}, "mean_difference": -0.0233, "mean_absolute_difference_as_percent_of_the_mean_size": 39.5, "mean_absolute_difference_in_changes_between_members_as_percent_of_their_mean_size": 41.9}, "rev-vdW-DF2 against r²SCAN+rVV10": {"on_each_member's_sign": {"agree": 3, "disagree": 0}, "on_each_pair's_order": {"agree": 2, "disagree": 0, "too_close_to_tell": 1}, "mean_difference": 0.08, "mean_absolute_difference_as_percent_of_the_mean_size": 55.8, "mean_absolute_difference_in_changes_between_members_as_percent_of_their_mean_size": 9.7}, "RPBE against r²SCAN+rVV10": {"on_each_member's_sign": {"agree": 2, "disagree": 1}, "on_each_pair's_order": {"agree": 2, "disagree": 0, "too_close_to_tell": 1}, "mean_difference": 0.467, "mean_absolute_difference_as_percent_of_the_mean_size": 325.6, "mean_absolute_difference_in_changes_between_members_as_percent_of_their_mean_size": 16.1}}}, {"quantity": "the adsorption energy, in eV", "methods_and_checks": ["Plane-wave PAW DFT on slabs in VASP 6.6.1, with no zero-point terms. A learned potential proposed the structures, r²SCAN+rVV10 converged them, and any other method is a single point on those. This sort of step hasn't been checked against measurements. Where 17 saddles from the same search were set against experiments, mostly for small molecules on silicon and metals, r²SCAN+rVV10's energy from the gas was off by 0.38 eV on average (70% of their mean size), and too low in 16. These checks, and any counts of repeated searches, are from calculations in our DFT code, another code. The quickest 26 of 28 steps that were searched afresh in both codes had the same sort of outcome, though in one a search found only a part of the path. Their r²SCAN+rVV10 barriers and other energies differed by a mean 0.018 eV (under 2%), and by at most 0.05 eV but for two reaction energies (0.13 and 0.28 eV), whose searches probably found different products. The other 2 weren't compared. RPBE has no dispersion term, so can put a state that dispersion binds, as it does a large adsorbed molecule, far too high. The methods' agreement is therefore also counted without it."], "members": [{"member": "F", "note": "Its own record lists a doubt.", "r²SCAN+rVV10": -1.2, "HSE06-D3(BJ)": -1.19, "rev-vdW-DF2": -1.1, "RPBE": -0.76}, {"member": "Cl", "note": "Its own record lists a doubt.", "r²SCAN+rVV10": -0.69, "HSE06-D3(BJ)": -0.7, "rev-vdW-DF2": -0.62, "RPBE": -0.18}, {"member": "Br", "note": "Its own record lists a doubt.", "r²SCAN+rVV10": -0.74, "HSE06-D3(BJ)": -0.77, "rev-vdW-DF2": -0.67, "RPBE": -0.18}], "agreement": {"margin": 0.03, "all methods but RPBE": {"on_each_member's_sign": {"agree": 3, "disagree": 0}, "on_each_pair's_order": {"agree": 3, "disagree": 0}}, "all methods": {"on_each_member's_sign": {"agree": 3, "disagree": 0}, "on_each_pair's_order": {"agree": 2, "disagree": 0, "too_close_to_tell": 1}}, "HSE06-D3(BJ) against r²SCAN+rVV10": {"on_each_member's_sign": {"agree": 3, "disagree": 0}, "on_each_pair's_order": {"agree": 3, "disagree": 0}, "mean_difference": -0.01, "mean_absolute_difference_as_percent_of_the_mean_size": 1.9, "mean_absolute_difference_in_changes_between_members_as_percent_of_their_mean_size": 7.8}, "rev-vdW-DF2 against r²SCAN+rVV10": {"on_each_member's_sign": {"agree": 3, "disagree": 0}, "on_each_pair's_order": {"agree": 3, "disagree": 0}, "mean_difference": 0.08, "mean_absolute_difference_as_percent_of_the_mean_size": 9.1, "mean_absolute_difference_in_changes_between_members_as_percent_of_their_mean_size": 5.9}, "RPBE against r²SCAN+rVV10": {"on_each_member's_sign": {"agree": 3, "disagree": 0}, "on_each_pair's_order": {"agree": 2, "disagree": 0, "too_close_to_tell": 1}, "mean_difference": 0.503, "mean_absolute_difference_as_percent_of_the_mean_size": 57.4, "mean_absolute_difference_in_changes_between_members_as_percent_of_their_mean_size": 23.5}}}, {"quantity": "the reaction energy, in eV", "methods_and_checks": ["Plane-wave PAW DFT on slabs in VASP 6.6.1, with no zero-point terms. A learned potential proposed the structures, r²SCAN+rVV10 converged them, and any other method is a single point on those. This sort of step hasn't been checked against measurements. Where 17 saddles from the same search were set against experiments, mostly for small molecules on silicon and metals, r²SCAN+rVV10's energy from the gas was off by 0.38 eV on average (70% of their mean size), and too low in 16. These checks, and any counts of repeated searches, are from calculations in our DFT code, another code. The quickest 26 of 28 steps that were searched afresh in both codes had the same sort of outcome, though in one a search found only a part of the path. Their r²SCAN+rVV10 barriers and other energies differed by a mean 0.018 eV (under 2%), and by at most 0.05 eV but for two reaction energies (0.13 and 0.28 eV), whose searches probably found different products. The other 2 weren't compared. RPBE has no dispersion term, so can put a state that dispersion binds, as it does a large adsorbed molecule, far too high. The methods' agreement is therefore also counted without it."], "members": [{"member": "F", "note": "Its own record lists a doubt.", "r²SCAN+rVV10": -0.57, "HSE06-D3(BJ)": -0.52, "rev-vdW-DF2": -0.53, "RPBE": -0.62}, {"member": "Cl", "note": "Its own record lists a doubt.", "r²SCAN+rVV10": -0.4, "HSE06-D3(BJ)": -0.53, "rev-vdW-DF2": -0.34, "RPBE": -0.27}, {"member": "Br", "note": "Its own record lists a doubt.", "r²SCAN+rVV10": -0.38, "HSE06-D3(BJ)": -0.59, "rev-vdW-DF2": -0.32, "RPBE": -0.2}], "agreement": {"margin": 0.03, "all methods but RPBE": {"on_each_member's_sign": {"agree": 3, "disagree": 0}, "on_each_pair's_order": {"agree": 0, "disagree": 1, "too_close_to_tell": 2}}, "all methods": {"on_each_member's_sign": {"agree": 3, "disagree": 0}, "on_each_pair's_order": {"agree": 0, "disagree": 2, "too_close_to_tell": 1}}, "HSE06-D3(BJ) against r²SCAN+rVV10": {"on_each_member's_sign": {"agree": 3, "disagree": 0}, "on_each_pair's_order": {"agree": 0, "disagree": 1, "too_close_to_tell": 2}, "mean_difference": -0.0967, "mean_absolute_difference_as_percent_of_the_mean_size": 28.9, "mean_absolute_difference_in_changes_between_members_as_percent_of_their_mean_size": 136.8}, "rev-vdW-DF2 against r²SCAN+rVV10": {"on_each_member's_sign": {"agree": 3, "disagree": 0}, "on_each_pair's_order": {"agree": 2, "disagree": 0, "too_close_to_tell": 1}, "mean_difference": 0.0533, "mean_absolute_difference_as_percent_of_the_mean_size": 11.9, "mean_absolute_difference_in_changes_between_members_as_percent_of_their_mean_size": 10.5}, "RPBE against r²SCAN+rVV10": {"on_each_member's_sign": {"agree": 3, "disagree": 0}, "on_each_pair's_order": {"agree": 2, "disagree": 0, "too_close_to_tell": 1}, "mean_difference": 0.0867, "mean_absolute_difference_as_percent_of_the_mean_size": 26.7, "mean_absolute_difference_in_changes_between_members_as_percent_of_their_mean_size": 121.1}}}]}